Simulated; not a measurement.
{"material": "Ta(110) on Ta₂Si(112) (CuAl₂ structure)", "family": "metal films on silicides and a germanide", "design": {"metal": "Ta(110)", "substrate": "Ta2Si(112)"}, "interface": "Ta(110) on Ta₂Si(112) (CuAl₂ structure)", "metal_structure": "bcc", "model": "A clean film on a clean face, at 0 K. It is strained to a common cell with at least six of its atoms to a layer, and never to a smaller one or a multiple of that, even where the two lattices match, so it usually meets the face at many different sites. The work of adhesion is the work to part them, or twice the metal's surface energy if that is less. The contact angle follows from it by the Young–Dupré equation.", "method": "r²SCAN+rVV10 with PAW at 450 eV, in the DFT code. The learned potential PET-MAD searched for the face's reconstruction and the film's placing, and DFT relaxed the lowest that it found, with the ceramic's lower half held and the film's outer layers rigid. There is no dipole correction. Each material's crystal and surface energy, and an insulator's band edges, were calculated once beforehand, and aren't among this design's timed runs.", "check_against_measurements": {"summary": "No measurement of wetting was found for these crystals, so the values are unchecked. On insulating oxides and halides, the same method's changes were 0.73 J/m² off, against 0.84 for predicting none.", "properties": {}}, "work_of_adhesion_J_per_m2": 4.45, "work_to_part_J_per_m2": 4.45, "work_to_part_before_sides_relax_J_per_m2": 4.92, "work_to_part_by_PET_MAD_J_per_m2": 4.1, "given_back_as_sides_relax_J_per_m2": {"film": 0.29, "ceramic": 0.18}, "contact_angle_degrees": 56, "metal_surface_energy_J_per_m2": 2.86, "ceramic_surface_energy_mean_of_both_faces_J_per_m2": 2.95, "first_layer_above_highest_ceramic_atom_angstrom": 2.05, "first_layer_to_nearest_ceramic_atom": {"Ta–Ta": {"least_angstrom": 2.52, "mean_angstrom": 2.86, "film_atoms": 17, "film_atoms_near_the_least": 12, "near_means_within_angstrom": 0.35}, "Ta–Si": {"least_angstrom": 2.52, "mean_angstrom": 2.91, "film_atoms": 17, "film_atoms_near_the_least": 10, "near_means_within_angstrom": 0.35}}, "in_the_top_angstrom_of_a_cell_of_the_bare_face": "4 Ta and 2 Si", "area_angstrom2": 131.3, "film_principal_strains": [0.0205, -0.0146], "angle_as_laid_between_film_shortest_in_plane_bond_and_face_shortest_repeat_degrees": 44.7, "k_mesh": [3, 2, 1], "crystals": ["Ta₂Si is indexed in I4/mcm, with a = 6.153 Å, c = 5.041 Å, as DFT relaxed it. It started from the Materials Project's entry mp-2783, which PET-MAD relaxed first."], "structure_relaxed_by_PET_MAD": {"cell_angstrom": [[-8.702, 5.028, 0.0], [-8.702, -10.056, 0.0], [0.0, 0.0, 27.284]], "elements": ["Ta", "Ta", "Ta", "Ta", "Ta", "Ta", "Ta", "Ta", "Ta", "Si", "Si", "Si", "Si", "Si", "Si", "Ta", "Ta", "Ta", "Ta", "Ta", "Ta", "Si", "Si", "Si", "Ta", "Ta", "Ta", "Ta", "Ta", "Ta", "Si", "Si", "Si", "Ta", "Ta", "Ta", "Ta", "Ta", "Ta", "Ta", "Ta", "Ta", "Si", "Si", "Si", "Si", "Si", "Si", "Ta", "Ta", "Ta", "Ta", "Ta", "Ta", "Ta", "Ta", "Ta", "Si", "Si", "Si", "Ta", "Ta", "Ta", "Ta", "Ta", "Ta", "Si", "Si", "Si", "Ta", "Ta", "Ta", "Ta", "Ta", "Ta", "Ta", "Ta", "Ta", "Ta", "Ta", "Ta", "Ta", "Ta", "Ta", "Ta", "Ta", "Ta", "Ta", "Ta", "Ta", "Ta", "Ta", "Ta", "Ta", "Ta", "Ta", "Ta", "Ta", "Ta", "Ta", "Ta", "Ta", "Ta", "Ta", "Ta", "Ta", "Ta", "Ta", "Ta", "Ta", "Ta", "Ta", "Ta", "Ta", "Ta", "Ta", "Ta", "Ta", "Ta", "Ta", "Ta", "Ta", "Ta", "Ta", "Ta", "Ta", "Ta", "Ta", "Ta", "Ta", "Ta", "Ta", "Ta", "Ta", "Ta", "Ta", "Ta", "Ta", "Ta", "Ta"], "positions_angstrom": [[-15.227, -4.421, 5.5], [-6.525, 0.607, 5.5], [-6.525, -4.421, 5.5], [-9.463, -0.516, 5.949], [-9.463, -5.545, 5.949], [-0.762, -0.516, 5.949], [-12.288, -0.515, 5.953], [-12.288, -5.543, 5.953], [-3.586, -0.515, 5.953], [-13.018, -3.073, 5.599], [-4.317, 1.955, 5.599], [-4.317, -3.073, 5.599], [-8.735, -3.074, 5.601], [-8.735, -8.103, 5.601], [-8.735, 1.954, 5.601], [-6.526, -6.91, 6.502], [-6.526, 3.147, 6.502], [-6.526, -1.881, 6.502], [-10.878, -3.156, 7.152], [-10.878, -8.184, 7.152], [-10.878, 1.872, 7.152], [-8.704, -1.888, 7.974], [-8.704, -6.916, 7.974], [-8.704, 3.14, 7.974], [-13.798, -4.37, 7.954], [-5.096, 0.658, 7.954], [-5.096, -4.37, 7.954], [-16.659, -4.37, 7.955], [-7.957, 0.658, 7.955], [-7.957, -4.37, 7.955], [-13.05, -1.888, 7.974], [-13.05, -6.916, 7.974], [-4.348, -1.888, 7.974], [-10.877, -0.586, 8.684], [-10.877, -5.614, 8.684], [-2.175, -0.586, 8.684], [-6.52, -6.979, 9.474], [-6.536, 3.035, 9.454], [-6.52, -1.968, 9.471], [-9.504, -3.176, 10.1], [-9.442, -8.203, 10.15], [-9.49, 1.825, 10.12], [-13.055, -0.634, 10.189], [-13.117, -5.67, 10.113], [-4.327, -0.632, 10.154], [-8.69, -0.649, 10.177], [-8.677, -5.667, 10.12], [-8.695, 4.395, 10.139], [-12.299, -3.196, 10.144], [-3.544, 1.856, 10.083], [-3.573, -3.168, 10.132], [-15.22, -4.365, 10.944], [-6.493, 0.635, 10.969], [-6.552, -4.365, 10.985], [-10.86, -0.667, 11.684], [-10.928, -5.695, 11.439], [-2.122, -0.603, 11.701], [-8.807, -4.53, 12.306], [-8.616, -9.388, 12.598], [-8.564, 0.535, 12.538], [-13.699, -2.08, 12.33], [-13.958, -7.017, 12.182], [-5.085, -1.835, 12.308], [-7.864, -6.928, 12.326], [-8.043, 3.104, 12.259], [-7.999, -2.072, 12.295], [-13.085, -4.611, 12.622], [-4.27, 0.657, 12.344], [-4.434, -4.431, 12.453], [-10.913, -3.155, 12.677], [-10.819, -7.954, 12.671], [-10.878, 1.898, 12.61], [-18.646, 2.877, 14.91], [-16.769, 0.758, 14.709], [-14.807, -1.374, 14.747], [-12.658, -3.379, 14.889], [-19.223, -0.489, 14.504], [-17.34, -2.707, 14.848], [-15.226, -4.657, 14.28], [-21.764, -1.603, 14.729], [-19.9, -3.911, 14.978], [-17.855, -5.938, 14.692], [-24.37, -2.879, 14.67], [-22.412, -4.948, 14.712], [-20.46, -6.988, 14.869], [-18.309, -9.048, 14.864], [-24.82, -6.022, 14.74], [-14.204, 1.783, 14.68], [-12.103, -0.36, 14.63], [-9.821, -0.648, 17.147], [-16.49, 2.299, 17.096], [-14.45, 0.239, 17.057], [-12.403, -1.815, 17.131], [-19.053, 1.081, 17.08], [-16.97, -0.946, 17.077], [-14.961, -3.077, 17.019], [-21.607, -0.087, 17.07], [-19.541, -2.104, 17.103], [-17.528, -4.251, 17.092], [-15.454, -6.245, 17.004], [-22.14, -3.3, 17.073], [-20.099, -5.419, 17.155], [-18.011, -7.444, 17.122], [-24.676, -4.485, 17.079], [-22.651, -6.586, 17.089], [-20.591, -8.688, 17.096], [-18.794, 2.736, 19.454], [-16.747, 0.666, 19.454], [-14.7, -1.405, 19.454], [-12.652, -3.475, 19.454], [-19.306, -0.517, 19.454], [-17.259, -2.588, 19.454], [-15.211, -4.658, 19.454], [-21.866, -1.7, 19.454], [-19.818, -3.771, 19.454], [-17.771, -5.841, 19.454], [-24.425, -2.884, 19.454], [-22.378, -4.954, 19.454], [-20.33, -7.024, 19.454], [-18.282, -9.095, 19.454], [-24.937, -6.137, 19.454], [-14.188, 1.849, 19.454], [-12.14, -0.222, 19.454], [-9.837, -0.665, 21.784], [-16.491, 2.292, 21.784], [-14.444, 0.222, 21.784], [-12.396, -1.848, 21.784], [-19.05, 1.109, 21.784], [-17.003, -0.961, 21.784], [-14.955, -3.032, 21.784], [-21.61, -0.074, 21.784], [-19.562, -2.144, 21.784], [-17.515, -4.214, 21.784], [-15.467, -6.285, 21.784], [-22.122, -3.327, 21.784], [-20.074, -5.398, 21.784], [-18.027, -7.468, 21.784], [-24.681, -4.51, 21.784], [-22.633, -6.581, 21.784], [-20.586, -8.651, 21.784]]}, "structure_relaxed_by_DFT": {"cell_angstrom": [[-8.702, 5.028, 0.0], [-8.702, -10.056, 0.0], [0.0, 0.0, 27.284]], "elements": ["Ta", "Ta", "Ta", "Ta", "Ta", "Ta", "Ta", "Ta", "Ta", "Si", "Si", "Si", "Si", "Si", "Si", "Ta", "Ta", "Ta", "Ta", "Ta", "Ta", "Si", "Si", "Si", "Ta", "Ta", "Ta", "Ta", "Ta", "Ta", "Si", "Si", "Si", "Ta", "Ta", "Ta", "Ta", "Ta", "Ta", "Ta", "Ta", "Ta", "Si", "Si", "Si", "Si", "Si", "Si", "Ta", "Ta", "Ta", "Ta", "Ta", "Ta", "Ta", "Ta", "Ta", "Si", "Si", "Si", "Ta", "Ta", "Ta", "Ta", "Ta", "Ta", "Si", "Si", "Si", "Ta", "Ta", "Ta", "Ta", "Ta", "Ta", "Ta", "Ta", "Ta", "Ta", "Ta", "Ta", "Ta", "Ta", "Ta", "Ta", "Ta", "Ta", "Ta", "Ta", "Ta", "Ta", "Ta", "Ta", "Ta", "Ta", "Ta", "Ta", "Ta", "Ta", "Ta", "Ta", "Ta", "Ta", "Ta", "Ta", "Ta", "Ta", "Ta", "Ta", "Ta", "Ta", "Ta", "Ta", "Ta", "Ta", "Ta", "Ta", "Ta", "Ta", "Ta", "Ta", "Ta", "Ta", "Ta", "Ta", "Ta", "Ta", "Ta", "Ta", "Ta", "Ta", "Ta", "Ta", "Ta", "Ta", "Ta", "Ta", "Ta", "Ta", "Ta"], "positions_angstrom": [[-15.227, -4.421, 5.5], [-6.525, 0.607, 5.5], [-6.525, -4.421, 5.5], [-9.463, -0.516, 5.949], [-9.463, -5.545, 5.949], [-0.762, -0.516, 5.949], [-12.288, -0.515, 5.953], [-12.288, -5.543, 5.953], [-3.586, -0.515, 5.953], [-13.018, -3.073, 5.599], [-4.317, 1.955, 5.599], [-4.317, -3.073, 5.599], [-8.735, -3.074, 5.601], [-8.735, -8.103, 5.601], [-8.735, 1.954, 5.601], [-6.526, -6.91, 6.502], [-6.526, 3.147, 6.502], [-6.526, -1.881, 6.502], [-10.878, -3.156, 7.152], [-10.878, -8.184, 7.152], [-10.878, 1.872, 7.152], [-8.704, -1.888, 7.974], [-8.704, -6.916, 7.974], [-8.704, 3.14, 7.974], [-13.798, -4.37, 7.954], [-5.096, 0.658, 7.954], [-5.096, -4.37, 7.954], [-16.659, -4.37, 7.955], [-7.957, 0.658, 7.955], [-7.957, -4.37, 7.955], [-13.05, -1.888, 7.974], [-13.05, -6.916, 7.974], [-4.348, -1.888, 7.974], [-10.877, -0.586, 8.684], [-10.877, -5.614, 8.684], [-2.175, -0.586, 8.684], [-6.524, -6.964, 9.465], [-6.534, 3.067, 9.446], [-6.522, -1.938, 9.469], [-9.473, -3.176, 10.111], [-9.413, -8.198, 10.161], [-9.453, 1.833, 10.146], [-13.059, -0.633, 10.198], [-13.113, -5.668, 10.118], [-4.319, -0.626, 10.169], [-8.706, -0.654, 10.192], [-8.68, -5.67, 10.13], [-8.704, 4.401, 10.153], [-12.33, -3.193, 10.16], [-3.582, 1.871, 10.1], [-3.612, -3.156, 10.154], [-15.236, -4.382, 10.929], [-6.499, 0.637, 10.919], [-6.553, -4.373, 10.951], [-10.87, -0.633, 11.716], [-10.936, -5.67, 11.459], [-2.136, -0.557, 11.733], [-8.8, -4.509, 12.323], [-8.636, -9.35, 12.597], [-8.523, 0.57, 12.554], [-13.712, -2.041, 12.339], [-13.978, -6.968, 12.174], [-5.109, -1.797, 12.324], [-7.851, -6.897, 12.307], [-8.054, 3.164, 12.283], [-7.993, -2.038, 12.304], [-13.094, -4.566, 12.595], [-4.3, 0.708, 12.362], [-4.458, -4.405, 12.474], [-10.91, -3.123, 12.674], [-10.824, -7.897, 12.675], [-10.869, 1.924, 12.58], [-18.643, 2.96, 14.892], [-16.754, 0.841, 14.712], [-14.793, -1.31, 14.738], [-12.667, -3.33, 14.884], [-19.172, -0.427, 14.541], [-17.308, -2.683, 14.836], [-15.226, -4.614, 14.238], [-21.724, -1.546, 14.694], [-19.879, -3.89, 14.947], [-17.832, -5.915, 14.715], [-24.317, -2.821, 14.652], [-22.373, -4.933, 14.728], [-20.473, -6.972, 14.844], [-18.272, -8.958, 14.837], [-24.808, -5.947, 14.723], [-14.192, 1.831, 14.69], [-12.11, -0.3, 14.646], [-9.81, -0.604, 17.115], [-16.476, 2.349, 17.092], [-14.432, 0.285, 17.054], [-12.384, -1.78, 17.112], [-19.038, 1.124, 17.058], [-16.955, -0.892, 17.058], [-14.937, -3.028, 17.014], [-21.578, -0.05, 17.064], [-19.517, -2.057, 17.085], [-17.497, -4.201, 17.077], [-15.42, -6.211, 16.976], [-22.11, -3.261, 17.05], [-20.063, -5.37, 17.134], [-17.988, -7.408, 17.124], [-24.654, -4.446, 17.077], [-22.625, -6.54, 17.086], [-20.575, -8.646, 17.098], [-18.773, 2.777, 19.378], [-16.725, 0.707, 19.378], [-14.678, -1.364, 19.378], [-12.63, -3.434, 19.378], [-19.285, -0.476, 19.378], [-17.237, -2.547, 19.378], [-15.19, -4.617, 19.378], [-21.844, -1.66, 19.378], [-19.796, -3.73, 19.378], [-17.749, -5.8, 19.378], [-24.403, -2.843, 19.378], [-22.356, -4.913, 19.378], [-20.308, -6.984, 19.378], [-18.261, -9.054, 19.378], [-24.915, -6.096, 19.378], [-14.166, 1.89, 19.378], [-12.118, -0.181, 19.378], [-9.815, -0.624, 21.709], [-16.469, 2.333, 21.709], [-14.422, 0.263, 21.709], [-12.374, -1.808, 21.709], [-19.029, 1.15, 21.709], [-16.981, -0.92, 21.709], [-14.934, -2.991, 21.709], [-21.588, -0.033, 21.709], [-19.54, -2.103, 21.709], [-17.493, -4.174, 21.709], [-15.446, -6.244, 21.709], [-22.1, -3.286, 21.709], [-20.052, -5.357, 21.709], [-18.005, -7.427, 21.709], [-24.659, -4.469, 21.709], [-22.612, -6.54, 21.709], [-20.564, -8.61, 21.709]]}, "run_times": ["search of a film's placings with PET-MAD (140 atoms): 64 s on 16 vCPUs (AMD EPYC).", "r²SCAN+rVV10 relaxation of a slab, 5 runs (68 to 140 atoms): 41 to 498 s each on 16 vCPUs (AMD EPYC, Intel Xeon)."]}